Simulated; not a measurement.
{"formula": "TeO2", "space_group": "C2/c", "property": "vacancy", "of": {"defect": "Te vacancy", "charge": 0}, "method": {"name": "r²SCAN+rVV10 supercell, relaxed in a fixed cell", "program": "dft", "known_error": "In 25 pure metals the vacancy's energy was 0.3 eV from the measured one on average and up to 1.1 eV off, and five vacancies other than O's in compounds with a gap were 0.2 to 1.1 eV too low; no alloy or metallic compound was checked, and of magnetic compounds only two oxides, whose O vacancies were 0.3 and 0.9 eV too high."}, "notes": ["It is in a supercell of 72 atoms that repeats every 10.1 Å.", "In the compound the chemical potential of Te is at most its element's, and wherever it is lower, the vacancy costs less by as much.", "Only the neutral defect was calculated, though in a crystal with a gap a charged one may cost less.", "The values leave out spin–orbit coupling.", "The remaining notes are on the crystal's structure and ground state.", "The gap in r²SCAN+rVV10 is typically 20 to 30% too narrow, by our tests."], "caution": "Some of these results are doubtful; see the notes after them.", "structure": {"cell": {"a": 7.236, "b": 4.925, "c": 5.256, "beta": 101}, "sites": [["Te", "4e", 0, 0.1785, 0.25], ["O", "8f", 0.1559, 0.0791, 0.6155]], "relaxed_in": "r²SCAN+rVV10", "starting_structure": "a calculated one from the Alexandria database"}, "values": {"formation_energy_with_its_atom_put_in_its_element_eV": 5.82, "the_same_with_no_atom_moved_eV": 9.51, "element_as": "trigonal Te (space group P3_121)", "change_of_net_moment_muB": 2.0}, "ground_state": {"method": "r²SCAN+rVV10", "program": "dft", "energy_above_hull_meV_per_atom": 11, "magnetic_order": "none"}, "notes_on_the_results": {"notes": ["Relaxing moves the nearest atoms: 4 O by between 0.90 Å inwards and 0.52 Å outwards. The distances that shorten by 0.4 Å or more, to under 3.6 Å, are 1 O–O from 2.88 to 1.21 Å, 2 O–Te from 2.73 to 2.32 Å, 2 O–Te from 3.75 to 3.29 Å and 2 O–O from 4.38 to 3.58 Å.", "The crystal's gap in r²SCAN+rVV10 is 3.02 eV, and the vacancy leaves 2.0 empty states in it, about 1.4 eV above the valence band.", "Many real oxides, nitrides and halides trap a hole on one or two anions beside a cation's vacancy, and a functional without exact exchange tends to spread it. So such a vacancy's empty levels may lie much deeper in the gap, and nothing here shows that it is a shallow acceptor.", "A learned potential (PET-OMat) gave DFT its first guess. It also pushed the atoms around this vacancy to look for other minima, and the lowest that it reached in that way led DFT to a higher form. Seven further starting structures for DFT had a new bond or two between the vacancy's anions, or one anion moved into the empty site. Those gave no clearly lower form. Also relaxed: the same site from a pushed guess, 0.22 eV higher (its largest move is Te's 0.87 Å and its shortest new contact is O–O at 1.20 Å); the same site from a starting structure with an anion in the empty site, 0.54 eV higher (its largest move is O's 1.83 Å, its shortest new contact is O–O at 1.44 Å and its highest filled level lies about 0.4 eV above the valence band); the same site from a starting structure with bonded anions, 0.75 eV higher (its largest move is O's 2.12 Å and its shortest new contact is O–O at 1.55 Å); the same site from a starting structure with bonded anions, 0.83 eV higher; the same site from the undistorted crystal, 0.91 eV higher; the same site from a starting structure with bonded anions, 1.87 eV higher; the same site from a starting structure with bonded anions, 2.14 eV higher.", "The remaining notes are on the crystal's structure and ground state.", "The crystal lies 11 meV per atom above another structure of this formula, a measured one (COD 1530871) in space group P4_32_12, whose strongest bonds, judged by their lengths, form a three-dimensional network."]}, "run_times": {"this_property": ["The learned potential PET-OMat, relaxations of a supercell with a vacancy (71 atoms, 1 defect position): 2.2 min on 16 vCPUs (AMD EPYC).", "r²SCAN+rVV10 relaxation in a fixed cell, 14 runs (9 k-points): from 32 s (72 atoms, 6 steps) to 2.4 min (71 atoms, 26 steps) on 16 vCPUs (AMD EPYC), summing to 19 min.", "r²SCAN+rVV10 single point, 26 runs (71 atoms, spin-polarised): from 21 s to 5.2 min (both of those: 9 k-points) on 16 vCPUs (AMD EPYC), summing to 35 min.", "r²SCAN+rVV10 single point, 2 runs (6 atoms): 6 s (108 k-points) and 8 s (216 k-points) on 4 vCPUs (AMD EPYC).", "Together these used 15 vCPU-hours.", "Its runs, timed or not, include those on the perfect crystal, but not any shared ones behind its element's energy."]}}